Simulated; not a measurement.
{"formula": "Ca3Bi4", "space_group": "Cmcm", "property": "electric field gradients and quadrupole couplings", "method": {"name": "r²SCAN+rVV10", "program": "dft", "known_error": "In our tests on 74 crystals, 83 quadrupole couplings of various elements lay typically 10% from the measured ones, and within 25% four times in five, though small ones can be far off."}, "notes": ["The gradients are for atoms at rest. Vzz is the tensor's principal value of largest size. A coupling is the size of eQVzz/h, for the isotope's tabulated quadrupole moment Q (Stone, IAEA, INDC(NDS)-0833, 2021, and for Bi arXiv:2503.19488). A site's number counts its element's sites in the structure's order. The gradients are calculated with harder PAW data than usual, which can change the gradients at elements other than Bi by about a tenth.", "Spin–orbit coupling is left out, which can move the gradients at and beside Bi. In our tests it moved some heavy elements' by next to nothing, and Bi's in Bi₂Se₃ by over half."], "caution": "Some of these results are doubtful; see the notes after them.", "structure": {"cell": {"a": 4.451, "b": 12.138, "c": 16.527}, "sites": [["Ca", "4c", 0, 0.0854, 0.25], ["Ca", "8f", 0, 0.3445, 0.0965], ["Bi", "4a", 0, 0, 0], ["Bi", "4c", 0, 0.8188, 0.25], ["Bi", "8f", 0, 0.3621, 0.6087]], "relaxed_in": "r²SCAN+rVV10", "starting_structure": "a calculated one from the Alexandria database"}, "values": {"sites": {"Ca1": {"Vzz_1e21_V_per_m2": 0.69, "asymmetry": 0.49, "isotope": "43Ca", "quadrupole_coupling_size_MHz": 0.682, "highest_NQR_line_MHz": 0.143}, "Ca2": {"Vzz_1e21_V_per_m2": 1.2, "asymmetry": 0.09, "isotope": "43Ca", "quadrupole_coupling_size_MHz": 1.18, "highest_NQR_line_MHz": 0.253}, "Bi1": {"Vzz_1e21_V_per_m2": -106, "asymmetry": 0.87, "Vzz_axis": "at 89° to its shortest bond (to Bi)", "isotope": "209Bi", "quadrupole_coupling_size_MHz": 1081, "highest_NQR_line_MHz": 169}, "Bi2": {"Vzz_1e21_V_per_m2": -39.0, "asymmetry": 0.25, "Vzz_axis": "along a", "isotope": "209Bi", "quadrupole_coupling_size_MHz": 398, "highest_NQR_line_MHz": 66.0}, "Bi3": {"Vzz_1e21_V_per_m2": 94.4, "asymmetry": 0.67, "Vzz_axis": "towards a neighbouring Bi", "isotope": "209Bi", "quadrupole_coupling_size_MHz": 964, "highest_NQR_line_MHz": 155}}}, "ground_state": {"method": "r²SCAN+rVV10", "program": "dft", "energy_above_hull_meV_per_atom": 48, "magnetic_order": "none"}, "notes_on_the_results": {"notes": ["By Löwdin's projections, Bi1's p orbital along the axis of Vzz holds 1.51 electrons, and the two across it 0.99 each on average; Bi2's p orbital along the axis of Vzz holds 1.42 electrons, and the two across it 1.18 each on average; Bi3's p orbital along the axis of Vzz holds 0.93 electrons, and the two across it 1.39 each on average. These counts move charge from anions to cations, so they compare only between sites with like neighbours, and to about 0.03 electron. In our tests such counts followed large changes of a gradient, but not always those of about 10%.", "At Ca1 and Ca2, a coarser mesh of k-points may change the gradient by up to a quarter, or by 0.04 × 10²¹ V/m² where it is small.", "Where the asymmetry is near 1, Vzz's sign and axis say little."]}, "run_times": {"this_property": ["r²SCAN+rVV10 single point with electric field gradients, 2 runs (14 atoms, 800 eV cutoff): 36 s (192 k-points) and 73 s (480 k-points) on 16 vCPUs (AMD EPYC).", "r²SCAN+rVV10 single point (14 atoms, 192 k-points): 23 s on 16 vCPUs (AMD EPYC).", "Together these used 35 vCPU-minutes."]}}